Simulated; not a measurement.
{"defect": "Ti in place of Hf", "place": "3.3 Å from the electrode's outer plane at interface 1, in the monoclinic HfO₂", "stack": "monoclinic HfO₂(010) between TiN(001) electrodes", "series": ["Ti in place of the oxide's cation, in a stack of monoclinic HfO₂(010) between TiN(001) electrodes, by its depth", "Impurities in place of the oxide's cation at interface 1, in a stack of monoclinic HfO₂(010) between TiN(001) electrodes, by the element", "Ti in place of the oxide's cation at the interface, for monoclinic HfO₂ between electrodes, by the electrode"], "model": "The clean cell has 288 atoms and an area of 107 Å², with sides of 10.6 and 10.7 Å. It repeats the electrode and the oxide with no vacuum, so it's a shorted capacitor with two interfaces, whose outer planes of metal are 21.5 Å apart. The electrode is 5 atomic planes of rock-salt TiN(001). It's strained by +2.5% and −3.0% in the plane, to fit the oxide, which has r²SCAN's lattice. The oxide has its exact formula, with no further oxygen for the electrode. From interface 1 to 2, its planes of 8 cations have 12, 12, 16, 16, 16, 16, 13 and 11 O atoms before, between and after them. The electrode has drawn O outwards, so that the oxide's outer layers are rebuilt and have O vacancies of their own. The learned potential PET-MAD annealed its faces from 2200 K, with springs that kept the electrode whole and the layers from mixing. r²SCAN took the lowest of 3 such stacks, tried 14 local disturbances on it (none of the last round lowered it by over 0.06 eV), and relaxed its atoms and period. It is one model, and a real interface has many structures. ", "method": "Plane-wave PAW DFT, with waves that fade out about a cutoff of 510 eV and end at 561, a shifted 2×2×1 k-mesh and 0.2 eV of Gaussian smearing, extrapolated to none. The meta-GGA r²SCAN relaxed all the atoms. The screened hybrid HSE06, the meta-GGA LAK and the GGA PBEsol are single points on its structures. Each functional's last run had a search for lower electronic states, and a free spin unless a note says otherwise. A hybrid gives the oxide the widest gap of these, and is the least suited to the metal. The learned potential PET-MAD relaxed 12 starts at this site. r²SCAN relaxed 3 of the resulting forms. Before r²SCAN's lowest form was chosen, another learned potential relaxed 64 distortions of the best so far, and r²SCAN relaxed 3 of the new forms that it gave. The lattice is the clean stack's. Every formation energy includes r²SCAN's step to a 4×4×1 mesh, which is −0.01 eV. The oxide's band edges are its bulk's in the same functional, lined up by the potential at its inner atoms. The cell is neutral, so any charge on the defect comes from the electrodes, whose Fermi level sets it. Every value is for this cell's 9.4 × 10¹³ defects per cm², with no correction to a lone defect. Inside the oxide that density favours smaller charges, lowers a positive defect's levels and raises a negative one's. No value has vibrations or temperature.", "known_errors": "Against 10 measured barriers for electrons, in stacks with stoichiometric interfaces, HSE06 was 1.34 eV off on average (42% of their size), mostly too low. That failed our check, as it did no better between like cases than predicting no change. Against 8 measured barriers for electrons, in stacks with oxidised interfaces, HSE06 was 0.80 eV off on average (25% of their size), mostly too low. That failed our check, as it did no better between like cases than predicting no change. A defect's shift of the barrier had the measured sign in 9 of 9 cases in HSE06, as a median over sites, though 7 of those medians were under 0.1 eV. No formation energy or size of a shift was checked. Where this model's barriers differ from a real gate's, a defect inside the oxide can take another charge there, and its energy differs by about its charge times that. In r²SCAN, doubling the cell's area (at one k-point) lowered the formation energies of charged defects inside the oxide by 0.07 to 0.21 eV in HfO₂ (four cases, averaging 3.5% of their mean size) and by 0.4 to 0.5 eV in SiO₂ (three, 23%). It moved two in amorphous Al₂O₃ by −0.1 and +0.7 eV, the second of which had rebuilt the small cell's glass, and two at an interface by up to 0.06 eV. A harder search, from other random starts, agreed within 0.02 eV in 22 of 23 sampled cases, and lowered one O vacancy in a glass by 1.4 eV (23%). Both used only PET-MAD. Further starts from another learned potential lowered 5 of 50 cases by over 0.1 eV, by a median of 0.4 eV (19%) and up to 4.8, and the method says whether this case had those. No search annealed, so a lower form can still be missed, above all in a glass.", "notes": ["In r²SCAN O137 has left its site, 4.2 Å from the electrode's outer plane at interface 1, in the monoclinic HfO₂, for a place 1.7 Å away and 4.3 Å from the electrode's outer plane at interface 1, in the monoclinic HfO₂. So the values are of the defect together with that rearrangement.", "In r²SCAN the bonding also changed over 5 Å from the defect (Hf153–O169), which is particular to this model, and the bands' shifts include that dipole. Atoms there moved by up to 0.7 Å, so in another cell the energy could differ by half an eV or more.", "The barrier's shift is this form's, and not the defect's in general. In r²SCAN another form, in which no atom has left its site, is 0.45 eV higher, and at this cell's density shifts it by −0.02 eV instead of +0.20.", "The defect's forces on r²SCAN's structure reach 0.7 eV/Å in HSE06, so a relaxation of its own would lower that energy.", "The clean oxide has filled states of its own in its gap, 0.6 eV under the Fermi level in r²SCAN."], "conventions": "A formation energy exchanges atoms with hcp Ti and hcp Hf. A solid element has its r²SCAN structure and no spin, and a hybrid's energy for a metal is a doubtful zero. Edges and peaks count from the Fermi level, and the near atoms' places from the defect, with z rising through the oxide from interface 1 to 2. The barrier runs from the Fermi level to the oxide's conduction edge. The bands' shift fades towards a far electrode because the two are shorted. The barrier's shift follows that of the bands back to the nearer interface, and a positive one raises the electrode's effective work function. A peak is one in the density of Kohn–Sham states on the oxide's atoms near the defect, between −5 and +2.8 eV, and isn't a charge transition level. An orbital of both spins that lay wholly on those atoms would count as two states.", "the_site_in_the_clean_stack_in_r²SCAN": [{"atom": "Hf136", "bonds_angstrom": ["O 1.96", "O 2.08", "O 2.11", "O 2.16", "O 2.21", "O 2.25", "O 2.78"], "bader_charge": 2.73}], "shift_of_that_barrier_eV": {"HSE06": 0.02, "LAK": 0.23, "r²SCAN": 0.2, "PBEsol": 0.11}, "agreement_of_the_functionals": {"formation_energy": "the same sign in all, with a spread of 0.18 eV, or 18% of its mean size", "shift_of_the_barrier": "within 0.02 eV of zero in some, with a spread of 0.21 eV, or 150% of its mean size"}, "relaxed_structure": {"r²SCAN": {"bonds_angstrom": {"Ti289": {"O140": 1.79, "O128": 1.83, "O141": 1.93, "O151": 2.02, "O146": 2.16}}, "new_bonds_between_host_atoms_angstrom": {"Hf134–O137": 2.13, "O137–Hf158": 2.12, "O138–Hf153": 2.01}, "broken_bonds_angstrom": {"Hf129–O137": 3.39, "Hf129–O141": 2.96, "Hf153–O169": 2.89}, "largest_move_of_a_host_atom_angstrom": {"within 5 Å": 1.73, "beyond": 0.72}, "near_atoms_angstrom": {"Ti289": [0.0, 0.0, 0.0], "O140": [-1.47, -0.49, 0.9], "O128": [0.35, -1.32, -1.22], "O141": [0.89, 1.35, 1.06], "O151": [1.19, -1.12, 1.2], "O146": [-1.22, 1.53, -0.92], "O123": [2.65, 0.45, -1.19], "Hf155": [2.42, 0.29, 2.12], "O126": [1.17, 2.95, -1.26], "Hf132": [0.0, -3.31, -0.94], "N102": [0.79, 0.86, -3.29], "Ti114": [0.46, -1.19, -3.28], "Hf158": [0.06, 2.64, 2.49], "Hf156": [-2.87, -0.02, 2.22], "Hf134": [-0.59, 3.59, -0.6], "O124": [-3.46, -0.41, -1.21], "O144": [-1.91, -2.92, -1.23]}}}, "other_minima_without_the_electronic_search": {"r²SCAN": [{"eV_higher": 0.45, "bonded_to": "six O"}]}, "electrons": {"HSE06": {"oxide_edges_nearest_the_defect_in_the_clean_stack_eV": {"valence": -4.67}, "those_edges_as_the_layer_of_defects_shifts_them_eV": {"valence": -4.68, "conduction": 1.0}, "peaks_that_it_adds_in_that_gap": [{"eV": 0.41, "state": "empty", "states_on_the_near_atoms": 3.6, "mostly_on": ["Ti289"]}], "bader_electrons_gained_by_the_electrode": -0.08, "bader_charges": {"Ti289": 2.38, "O140": -1.24, "O128": -1.27, "O141": -1.35, "O151": -1.33, "O146": -1.41}, "their_changes_from_the_clean_stack": {"O140": 0.1, "O128": 0.06, "O141": 0.03, "O151": 0.02, "O146": 0.0}, "spin_on_the_near_atoms_muB": 0.0, "shift_of_the_oxide's_bands_eV_by_distance_from_that_interface": {"5 Å": -0.01, "8 Å": 0.0, "11 Å": 0.02, "14 Å": 0.0, "17 Å": 0.0}}, "LAK": {"oxide_edges_nearest_the_defect_in_the_clean_stack_eV": {"valence": -3.98}, "those_edges_as_the_layer_of_defects_shifts_them_eV": {"valence": -3.87, "conduction": 0.93}, "peaks_that_it_adds_in_that_gap": [{"eV": 0.11, "state": "at the Fermi level", "states_on_the_near_atoms": 1.1, "mostly_on": ["Ti289"]}, {"state": "empty", "states_on_the_near_atoms": 2.9, "mostly_on": ["Ti289"]}], "bader_electrons_gained_by_the_electrode": -0.16, "bader_charges": {"Ti289": 2.3, "O140": -1.25, "O128": -1.28, "O141": -1.36, "O151": -1.34, "O146": -1.41}, "their_changes_from_the_clean_stack": {"O140": 0.09, "O128": 0.06, "O141": 0.03, "O151": 0.02, "O146": 0.01}, "spin_on_the_near_atoms_muB": 0.24, "shift_of_the_oxide's_bands_eV_by_distance_from_that_interface": {"5 Å": 0.13, "8 Å": 0.14, "11 Å": 0.11, "14 Å": 0.07, "17 Å": 0.04}}, "r²SCAN": {"oxide_edges_nearest_the_defect_in_the_clean_stack_eV": {"valence": -3.81}, "those_edges_as_the_layer_of_defects_shifts_them_eV": {"valence": -3.71, "conduction": 0.87}, "peaks_that_it_adds_in_that_gap": [{"eV": 0.61, "state": "empty", "states_on_the_near_atoms": 3.0, "mostly_on": ["Ti289"]}], "bader_electrons_gained_by_the_electrode": -0.14, "bader_charges": {"Ti289": 2.26, "O140": -1.22, "O128": -1.25, "O141": -1.33, "O151": -1.31, "O146": -1.39}, "their_changes_from_the_clean_stack": {"O140": 0.09, "O128": 0.06, "O141": 0.03, "O151": 0.01, "O146": 0.01}, "spin_on_the_near_atoms_muB": 0.21, "shift_of_the_oxide's_bands_eV_by_distance_from_that_interface": {"5 Å": 0.13, "8 Å": 0.12, "11 Å": 0.1, "14 Å": 0.06, "17 Å": 0.03}}, "PBEsol": {"oxide_edges_nearest_the_defect_in_the_clean_stack_eV": {"valence": -3.33}, "those_edges_as_the_layer_of_defects_shifts_them_eV": {"valence": -3.29, "conduction": 0.69}, "peaks_that_it_adds_in_that_gap": [{"eV": 0.3, "state": "empty", "states_on_the_near_atoms": 3.6, "mostly_on": ["Ti289"]}], "bader_electrons_gained_by_the_electrode": -0.11, "bader_charges": {"Ti289": 2.17, "O140": -1.16, "O128": -1.19, "O141": -1.27, "O151": -1.25, "O146": -1.33}, "their_changes_from_the_clean_stack": {"O140": 0.1, "O128": 0.06, "O141": 0.03, "O151": 0.02, "O146": 0.01}, "spin_on_the_near_atoms_muB": 0.06, "shift_of_the_oxide's_bands_eV_by_distance_from_that_interface": {"5 Å": 0.06, "8 Å": 0.06, "11 Å": 0.05, "14 Å": 0.03, "17 Å": 0.01}}}, "run_times": ["search of the defect's forms with the learned potential PET-MAD (288 atoms): 250 s on 16 vCPUs (AMD EPYC).", "relaxation with r²SCAN, 8 runs (288 atoms): 193 to 1,224 s each on 16 vCPUs (AMD EPYC, Intel Xeon).", "single point with r²SCAN, 3 runs (288 atoms): 371 to 890 s each on 32 vCPUs (AMD EPYC).", "relaxations with a learned potential, and not DFT (288 atoms): 12 s on one shared H100.", "single point with r²SCAN (288 atoms): 49 s on one H200.", "single point with HSE06, 2 runs (288 atoms): 215 to 251 s each on one H200.", "single point with LAK, 2 runs (288 atoms): 1,003 to 1,407 s each on 32 vCPUs (Intel Xeon).", "single point with PBEsol, 2 runs (288 atoms): 452 to 1,702 s each on 32 vCPUs (AMD EPYC, Intel Xeon)."]}